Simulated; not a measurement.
{"formula": "Hf4AuInN2", "space_group": "P-6m2", "property": "plasma frequency and Fermi velocity", "method": {"name": "r²SCAN", "program": "The DFT code and BoltzTraP2 26.3.1", "known_error": "In our tests on 28 metals, its plasma frequencies missed the measured ones by 13% in the median and were mostly too high, most of all in the magnets Fe and FeSn, at 1.7 and 2.6 times the measured."}, "notes": ["BoltzTraP2 interpolated the bands from 132 irreducible k-points. The sums over the Fermi surface are at 300 K, without spin–orbit coupling. The plasma frequency is Drude's, unscreened. All electrons are taken to have one mean free path λ, which isn't calculated. Correlations that make electrons heavier are left out."], "values": {"plasma_frequency_eV": 3.68, "rms_fermi_velocity_1e5_m_per_s": 5.33, "resistivity_times_mean_free_path_1e-16_ohm_m2": 20.3, "lowest_plasma_frequency_eV": 2.43, "highest_plasma_frequency_eV": 4.16, "resistivity_times_mean_free_path_along_best_axis_1e-16_ohm_m2": 16.0, "resistivity_times_mean_free_path_along_worst_axis_1e-16_ohm_m2": 43.5}, "structure": {"cell": {"a": 3.254, "c": 14.225}, "sites": [["Hf", "2g", 0, 0, 0.3291], ["Hf", "2h", "1/3", "2/3", 0.1555], ["Au", "1a", 0, 0, 0], ["In", "1d", "1/3", "2/3", 0.5], ["N", "2i", "2/3", "1/3", 0.2415]], "relaxed_in": "r²SCAN", "starting_structure": "a calculated one from the Open Quantum Materials Database"}, "ground_state": {"method": "r²SCAN", "program": "dft", "energy_above_hull_meV_per_atom": 43, "magnetic_order": "none"}, "notes_on_the_results": {"notes": ["The plasma frequency is 4.16 eV in the ab plane and 2.43 along c, with a root mean square of 3.68. On their own k-mesh, these sums have 0.30 states per eV and atom at the Fermi level.", "The resistivity times λ is 16.0 × 10⁻¹⁶ Ω m² in the ab plane and 43.5 along c, with a harmonic mean of 20.3."]}, "run_times": {"this_property": ["r²SCAN single point with band energies, 2 runs (8 atoms, 432 k-points): 22 s (bands at 72 k-points) and 32 s (bands at 132 k-points) on 4 vCPUs (AMD EPYC).", "r²SCAN single point with band energies (8 atoms, 432 k-points, bands at 320 k-points): 27 s on 16 vCPUs (AMD EPYC).", "BoltzTraP2, band interpolation and Boltzmann transport, 2 runs (8 atoms, 5 bands): 6 s (72 irreducible k-points) and 6 s (132 irreducible k-points) on 4 vCPUs (AMD EPYC).", "Together these used 12 vCPU-minutes."]}}